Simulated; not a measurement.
{"formula": "Zr4GeSi", "space_group": "P4/mcc", "property": "relaxed structure and formation energy", "method": {"name": "r²SCAN", "program": "dft", "known_error": "On alloys and other crystals with few anions or none in our tests, it missed measured formation enthalpies by 0.05 eV per atom and volumes by 1.5% on average. Its competing phases and elements may have used any of our builds. Put on one zero, their energies agreed within 0.13 meV per atom in nine of ten, but about one magnetic run in fifty ended in another state."}, "notes": ["A learned potential took the relaxation's first steps, and DFT finished it. No distortion of lower symmetry was looked for, except any that an order of spins or orbitals brings, so the crystal may be unstable against one.", "The hull is built from a list of measured and predicted phases of these elements, in the same method. Most of those were relaxed by a learned potential and then loosely by DFT, which in a few left the potential's cell as it was.", "In our tests the cohesive energies of 22 transition metals missed by 0.4 eV per atom on average, and a compound carries its elements' errors in proportion.", "The states at the Fermi level are averaged over about 0.1 eV.", "The formation energy is relative to ω-Zr (lower in r²SCAN than its usual form), diamond Ge and diamond Si.", "Our list of phases has no other structure of this formula, so none was compared."], "structure": {"cell": {"a": 6.651, "c": 5.349}, "sites": [["Zr", "8m", 0.1597, 0.3459, 0], ["Ge", "2a", 0, 0, 0.25], ["Si", "2c", 0.5, 0.5, 0.25]], "relaxed_in": "r²SCAN", "before_relaxation": {"source": "a calculated one from the Alexandria database", "space_group": "P4/mcc", "cell": {"a": 6.653, "c": 5.379}, "sites": [["Zr", "8m", 0.1608, 0.3462, 0], ["Ge", "2a", 0, 0, 0.25], ["Si", "2c", 0.5, 0.5, 0.25]]}}, "values": {"formation_energy_eV_per_atom": -0.816, "energy_above_hull_meV_per_atom": 1, "cohesive_energy_eV_per_atom": 6.03, "band_gap_eV": 0.0, "states_at_fermi_level_per_eV_per_atom": 0.46, "unenhanced_sommerfeld_coefficient_mJ_per_K2_per_mol_of_atoms": 1.07, "density_g_per_cm3": 6.54, "volume_Å3_per_atom": 19.72, "magnetic_order": "none", "dimensions_of_bonding": 3, "is_polar": false, "nearest_neighbours_Å": {"Ge–Ge": 2.67, "Si–Si": 2.67, "Zr–Si": 2.82}, "neighbours": {"Zr": "2 Si at 2.82 Å, 2 Ge at 2.87 Å and 11 Zr at 2.95 to 3.58 Å", "Ge": "2 Ge at 2.67 Å and 8 Zr at 2.87 Å", "Si": "2 Si at 2.67 Å and 8 Zr at 2.82 Å"}, "lowest_mixture_of_other_formulas": [{"formula": "Zr2Ge", "space_group": "I4/mcm", "share_of_atoms": 0.5, "formation_energy_eV_per_atom": -0.806, "structure_is_by_analogy": true}, {"formula": "Zr2Si", "space_group": "I4/mcm", "share_of_atoms": 0.5, "formation_energy_eV_per_atom": -0.827, "structure_is_from": "the Materials Project"}], "energy_above_that_mixture_meV_per_atom": 1}, "notes_on_the_results": {"notes": ["The relaxed crystal is itself among the listed phases, one from Alexandria.", "No lower state came from starting with parallel spins."]}, "run_times": {"relaxation_and_ground_state": ["The learned potential PET-MAD, first guess at the structure, which DFT may not use (12 atoms): 11 s on 4 vCPUs (AMD EPYC).", "r²SCAN single point, 5 runs (12 atoms): from 10 s (128 k-points, spin-polarised, light settings) to 19 s (128 k-points, light settings) on 4 vCPUs (Intel Xeon), summing to 74 s.", "r²SCAN relaxation (12 atoms, 160 k-points, 6 steps): 9 s on 16 vCPUs (AMD EPYC).", "r²SCAN single point with band energies (12 atoms, 180 k-points, bands at 100 k-points): 11 s on 16 vCPUs (AMD EPYC).", "Together these used 11 vCPU-minutes."]}}